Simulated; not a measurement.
{"formula": "Mg14AlBi", "space_group": "Amm2", "property": "relaxed structure and formation energy", "method": {"name": "r²SCAN", "program": "dft", "known_error": "On alloys and other crystals with few anions or none in our tests, it missed measured formation enthalpies by 0.05 eV per atom and volumes by 1.5% on average. Its competing phases and elements may have used any of our builds. Put on one zero, their energies agreed within 0.13 meV per atom in nine of ten, but about one magnetic run in fifty ended in another state."}, "notes": ["A learned potential took the relaxation's first steps, and DFT finished it. No distortion of lower symmetry was looked for, except any that an order of spins or orbitals brings, so the crystal may be unstable against one.", "The values with spin–orbit coupling rest on a further run, with no atom moved. All the others leave it out.", "The hull is built from a list of measured and predicted phases of these elements, in the same method. Most of those were relaxed by a learned potential and then loosely by DFT, which in a few left the potential's cell as it was.", "Without spin–orbit coupling, which lowers free atoms of Tl, Pb, Bi and Po, the cohesive energy is too high.", "The states at the Fermi level are averaged over about 0.1 eV.", "A label such as Mg1 counts that element's sites, in the structure's order.", "The formation energy is relative to hcp Mg, fcc Al and rhombohedral Bi.", "The relaxed crystal is itself among the listed phases, one from the Materials Project."], "values": {"formation_energy_eV_per_atom": 0.007, "energy_above_hull_meV_per_atom": 60, "cohesive_energy_eV_per_atom": 1.86, "band_gap_eV": 0.0, "states_at_fermi_level_per_eV_per_atom": 0.34, "unenhanced_sommerfeld_coefficient_mJ_per_K2_per_mol_of_atoms": 0.8, "density_g_per_cm3": 2.64, "volume_Å3_per_atom": 22.65, "magnetic_order": "none", "formation_energy_with_spin_orbit_eV_per_atom": 0.013, "band_gap_with_spin_orbit_eV": 0.0, "states_at_fermi_level_with_spin_orbit_per_eV_per_atom": 0.34, "dimensions_of_bonding": 3, "is_polar": true, "nearest_neighbours_Å": {"Mg–Al": 3.11, "Mg–Mg": 3.12, "Mg–Bi": 3.15}, "neighbours": {"Mg1, Mg2 and Mg5": "12 Mg at 3.12 to 3.22 Å [anticuboctahedron]", "Mg3": "11 Mg at 3.12 to 3.21 Å and 1 Bi at 3.20 Å [anticuboctahedron]", "Mg4": "1 Al at 3.11 Å and 11 Mg at 3.15 to 3.21 Å [anticuboctahedron]", "Mg6": "8 Mg (4 at 3.15, 1 at 3.20 and 3 at 3.21 Å), 2 Al at 3.15 and 3.20 Å and 2 Bi at 3.15 and 3.20 Å [anticuboctahedron]", "Mg7": "10 Mg at 3.13 to 3.28 Å, 1 Al at 3.15 Å and 1 Bi at 3.19 Å [anticuboctahedron]", "Al": "10 Mg (2 at 3.11, 6 at 3.15 and 2 at 3.20 Å) and 2 Bi at 3.20 Å [anticuboctahedron]", "Bi": "10 Mg (2 at 3.15, 4 at 3.19 and 4 at 3.20 Å) and 2 Al at 3.20 Å [anticuboctahedron]"}, "lowest_mixture_of_other_formulas": [{"formula": "Mg", "share_of_atoms": 0.688}, {"formula": "Mg3Al2", "space_group": "P4_132", "share_of_atoms": 0.156, "formation_energy_eV_per_atom": -0.018, "structure_is_from": "OQMD"}, {"formula": "Mg3Bi2", "space_group": "Ia-3", "share_of_atoms": 0.156, "formation_energy_eV_per_atom": -0.324, "structure_is_from": "the Materials Project"}], "energy_above_that_mixture_meV_per_atom": 60}, "structure": {"cell": {"a": 10.32, "b": 6.408, "c": 10.962}, "sites": [["Mg", "2a", 0, 0, 0], ["Mg", "2a", 0, 0, 0.4991], ["Mg", "4c", 0.245, 0, 0.6699], ["Mg", "4c", 0.2535, 0, 0.167], ["Mg", "4d", 0, 0.2487, 0.2505], ["Mg", "4e", 0.5, 0.2494, 0.7514], ["Mg", "8f", 0.2512, 0.2443, 0.9177], ["Al", "2b", 0.5, 0, 0.0042], ["Bi", "2b", 0.5, 0, 0.5035]], "relaxed_in": "r²SCAN", "before_relaxation": {"source": "a calculated one from the Alexandria database", "space_group": "Amm2", "cell": {"a": 10.333, "b": 6.445, "c": 11.092}, "sites": [["Mg", "2a", 0, 0, 0], ["Mg", "2a", 0, 0, 0.4989], ["Mg", "4c", 0.2455, 0, 0.6699], ["Mg", "4c", 0.2555, 0, 0.1663], ["Mg", "4d", 0, 0.2477, 0.2505], ["Mg", "4e", 0.5, 0.2483, 0.7514], ["Mg", "8f", 0.2515, 0.2428, 0.9169], ["Al", "2b", 0.5, 0, 0.0043], ["Bi", "2b", 0.5, 0, 0.5029]]}}, "notes_on_the_results": {"notes": ["Another structure of this formula, one from the Materials Project in space group P-6m2, lies 14 meV per atom below the crystal. That structure has a formation energy of −0.007 eV per atom and 22.5 Å³ per atom, and is listed with 16 atoms in its primitive cell. On its own mesh of k-points, that structure's gap is zero in r²SCAN.", "No moments survive from a start with parallel spins."]}, "run_times": {"relaxation_and_ground_state": ["The learned potential PET-MAD, first guess at the structure, which DFT may not use (16 atoms): 14 s on 4 vCPUs (AMD EPYC).", "r²SCAN single point, 2 runs (16 atoms): 20 s (108 k-points, light settings) and 29 s (32 k-points, spin-polarised) on 4 vCPUs (AMD EPYC).", "r²SCAN single point (16 atoms, 108 k-points, spin-polarised, light settings): 17 s on 16 vCPUs (AMD EPYC).", "r²SCAN relaxation, 2 runs (16 atoms): 27 s (108 k-points, 6 steps) and 32 s (576 k-points, 4 steps) on 16 vCPUs (AMD EPYC).", "r²SCAN single point with band energies (16 atoms, 120 k-points, bands at 126 k-points): 30 s on 16 vCPUs (AMD EPYC).", "r²SCAN single point with density of states (16 atoms, 75 k-points, 600-point k-mesh for the density of states): 17 s on 16 vCPUs (AMD EPYC).", "r²SCAN+SOC single point with density of states (16 atoms, 75 k-points, 600-point k-mesh for the density of states): 48 s on 16 vCPUs (AMD EPYC).", "Together these used 50 vCPU-minutes."]}}